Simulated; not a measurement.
{"formula": "MnPtZn2", "space_group": "Pmmn", "property": "orbital make-up of the electronic states", "method": {"name": "r²SCAN, with Löwdin's projections of the states", "program": "our DFT code", "known_error": "In our tests on 61 crystals, our DFT code and VASP agreed within 0.05 eV on a centre and 1 point on a share nine times in ten, but another choice of orbitals often changes a share by 10 to 60% of itself, and typically moves a centre by 0.1 eV, or by 0.3 for an early metal's d and 0.7 for a metal's p."}, "notes": ["Our DFT code projects the states on free atoms' orbitals, made orthogonal by Löwdin's method, and our own script averages over energy, so counts and shares are approximate.", "A shell's centre is the mean energy of the middle 80% of its filled states, over all its element's atoms, and its marks are the means around their 10% and 90% points. Its count includes its share of the bonds, so a formally empty shell has one too.", "In our tests against measurement (in arXiv:1505.05245 and arXiv:2007.11150), r²SCAN put the d states of Zn and Cd 1.6 to 3.2 eV too high.", "Energies are from the Fermi level, and states are counted down to −12 eV, or −17 for Zn 3d. A shell may have gaps between its marks, so its centre is a mean and needn't be a level. Weight in a distant band can pull a mark far out, and the centre too.", "Densities of states are of both spins, and are converged to about 5%, except beside narrow peaks and in dips. Those at the Fermi level are averaged over about 0.1 eV, so beside a steep edge they take in its tail.", "These states are calculated without spin–orbit coupling, which would split Pt 5d.", "The remaining notes are on the crystal's structure and ground state.", "r²SCAN can give a metal moments that are too large, or that the real one lacks, and can choose the wrong order."], "caution": "Some of these results are doubtful; see the notes after them.", "structure": {"origin_choice": 2, "cell": {"a": 4.429, "b": 5.505, "c": 4.656}, "sites": [["Mn", "2a", 0.25, 0.25, 0.1568], ["Pt", "2b", 0.25, 0.75, 0.1821], ["Zn", "4e", 0.25, 0.5033, 0.673]], "relaxed_in": "r²SCAN", "starting_structure": "a calculated one from the Open Quantum Materials Database"}, "values": {"filled_shells": {"Mn 3d": {"electrons_per_atom": 5.7, "centre_eV": -3.3, "lower_mark_eV": -5.2, "upper_mark_eV": -1.5}, "Pt 5d": {"electrons_per_atom": 9.3, "centre_eV": -3.8, "lower_mark_eV": -6.1, "upper_mark_eV": -2.1}, "Zn 3d": {"electrons_per_atom": 10.0, "centre_eV": -7.7, "lower_mark_eV": -8.1, "upper_mark_eV": -7.0}}, "states_at_the_fermi_level_per_eV_per_atom": 0.28, "mean_states_per_eV_per_atom_in_ranges_from_the_fermi_level": {"−1.5 to 0 eV": 0.35, "−0.3 to 0 eV": 0.29, "0 to 0.3 eV": 0.3, "0 to 1.5 eV": 0.42}, "shares_at_the_fermi_level_percent": {"Mn 3d": 27, "Pt 5d": 15, "Zn 3d": 1, "the rest": 57}, "states_at_the_fermi_level_per_eV_per_atom_of_its_element": {"Mn 3d": 0.31, "Pt 5d": 0.17, "Zn 3d": 0.007}}, "ground_state": {"method": "r²SCAN", "program": "our DFT code", "energy_above_hull_meV_per_atom": 0, "magnetic_order": "antiferromagnetic"}, "notes_on_the_results": {"notes": ["Within 1.5 eV of the Fermi level the density of states, per eV and atom and averaged over about 0.1 eV, is highest (1.03) at the upper end of that range. Within 1.5 eV of the Fermi level it is lowest (0.24) at +0.60 eV.", "The rest of the states lies in shells that aren't named, such as most elements' outer s, or in no orbital, as between the atoms. At the Fermi level it is so large that the named shells are a poor description. Most metals' empty p shells aren't projected on, so their neighbours' counts and shares take in part of that weight.", "The remaining notes are on the crystal's structure and ground state.", "Learned potentials relaxed some other structures of this formula and put them higher, and DFT didn't calculate them, so one may still be lower.", "A non-collinear magnetic order, of which none was calculated, is likely to be lower.", "In its magnetic order, a distortion strains the crystal by up to 0.5% and shifts atoms by up to 0.05 Å, which is averaged out in the structure that is given."]}, "run_times": {"this_property": ["Our DFT code, r²SCAN single point with density of states (16 atoms, 256 k-points, 1,260-point k-mesh for the density of states, spin-polarised): 2.6 min on 16 vCPUs (AMD EPYC)."]}}